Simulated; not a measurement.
{"film": "amorphous In–Ga–Zn oxide (In:Ga:Zn = 3:1:1)", "defect": "an oxygen vacancy", "method": "Plane-wave PAW DFT in VASP 6.6.1, with the potentials In_d, Ga_d_GW, Zn, O and H, at 450 eV, in a periodic amorphous cell of about 72 metal atoms, made self-consistent at the one k-point (¼, ¼, ¼). Each run begins with a rough one in PBEsol, which in a charged cell gives a BRMIX warning, as it starts from neutral atoms. Every run is a single point at a structure that r²SCAN relaxed in our DFT code, in a cell that a learned potential had quenched. A defect's structure is a minimum from a search about one site. It needn't be the lowest there, nor its charge the stable one. The cell has one defect for about 100 O, and a uniform background cancels any charge. Its O are matched to the perfect film's by the least movement, which also names any vacant site, and a distance from the defect is from the nearest of that site and its H. r²SCAN and LAK are meta-GGAs, and HSE06 is a screened hybrid. A shift is a core electron's binding energy, as XPS sees it, less its element's mean in the perfect cell. An initial-state shift has no hole, and is that of the depth of r²SCAN's 1s level, for the metals too. A shift with the hole comes from the cost in total energy of taking an electron from one atom's O 1s, In 3d, Ga 2p or Zn 2p shell and out of the cell, while the valence electrons relax, without spin, and the atoms and the other core electrons are held. That cost less the 1s level's depth is set against its mean over eight O, or two atoms of that metal, drawn at random from the perfect cell, and the difference is added to the initial-state shift. A defect's cell is aligned with the perfect one on the levels of the half of the atoms that lie furthest from the defect. The atoms described are any hydroxyl's O, the nearest metal to any H on metal and, where electrons are trapped, the nearby metal or pair of metals whose spheres gain most s electrons in r²SCAN. Beside an H, those must also match the metals that hold the electrons in our DFT code. If that leaves no O or no metal, the most changed one is added, which is that within 4 Å whose 1s level the defect moves most, up or down. In, Ga and Zn count as bonded to O within 2.65, 2.35 and 2.5 Å, and to H within 2.45, 2.2 and 2.25, and H to O within 1.3.", "film's_making": "The film is modelled by 8 cubic, periodic and stoichiometric cells of 168 atoms, with no surface and no hydrogen of their own. A learned potential cooled each from a melt, at 10 K/ps from 1,900 to 700 K, at no pressure. r²SCAN relaxed the cells to zero pressure, though a cube keeps a shear stress of about 1 GPa, and aged them: it put a vacancy (neutral, and +2) or a proton at each O, or a hydride beside each metal atom, relaxed, undid that and relaxed again, and kept any form that was over 0.04 eV lower with no O–O or metal–metal bond. A wider search can still find lower ones. A sputtered or ALD film isn't made so, and its structure may differ.", "known_errors": "An initial-state shift can have the wrong sign beside a defect: in our first 450 or so defects, r²SCAN's hole added 0.4 to 1.0 eV at a hydroxyl, and took 0.3 to 1.0 eV from a metal with trapped electrons, 0.2 ± 0.1 from a hydride's metal and 0.1 ± 0.2 from an O beside a vacancy. Beside a charged defect that was alone, with no free carriers, the shifts would be roughly 0.2 eV higher for each positive charge and lower for each negative one, which can be 100% of them, and that isn't added. The few drawn atoms leave the zero of the shifts with a hole unsure by about 0.04 eV, or 8% of a shift of 0.5 eV. In five defects' cells, a cutoff of 600 eV or four k-points moved r²SCAN's shifts by at most 0.01 eV, or 2% of their mean size. Between gases, such shifts were within about 5% of those of PySCF with all electrons, though each metal had only two or three gases. No larger cell was tried, and no second code has repeated a film.", "lab_check": "Against hydroxyls' measured O 1s shifts in eight crystalline hydroxides and oxyhydroxides, r²SCAN's were 14% (0.16 eV) off on average, mostly too small, which passes our bar of 25%. LAK's and HSE06's were 12% off. In amorphous InGaZnO₄, ZnGa₂O₄ and ZnAl₂O₄, seven separations of O 1s from a metal's line, less the same in that metal's own oxide, were 92% (0.23 eV) off in r²SCAN, which misses that bar, though the sources themselves scatter by 0.1 to 0.3 eV. The shifts of metal–metal bonds in GaSe and InSe had the right sign and were 33% too small, but are too few for a test. No shift at a vacancy or a hydride was checked.", "series": "XPS shifts: oxygen vacancies in amorphous In–Ga–Zn oxide (In:Ga:Zn = 3:1:1)", "cell": {"name": "cell 5, site 99", "atoms_with_no_defect": "In42 Ga14 Zn14 O98", "side_Å": 13.07, "film's_density_g/cm³": 6.27}, "charge": "+2", "metals_about_the_vacant_site_in_the_perfect_film": "In3", "atoms_within_4_Å_of_the_defect_or_described_below,_by_their_numbers_in_this_cell,_xyz_in_Å": "the vacant site: 0.00 0.00 0.00; O 120: -0.95 -1.02 -1.74; In 9: 0.95 -1.60 1.59; In 16: 1.10 -0.93 -2.09; O 122: 1.80 -1.81 -0.38; O 145: 1.62 2.08 0.73; O 155: -0.78 -0.81 2.75; O 77: -1.54 2.43 -0.82; O 143: 1.91 0.94 -2.13; In 34: -1.95 0.78 -2.18; Zn 61: -1.24 -2.73 -0.57; In 5: -0.32 3.03 0.84; Zn 64: 2.94 1.39 -0.61; O 96: -0.27 1.97 2.71; O 160: 2.02 -0.23 2.72; Ga 49: 1.57 1.56 2.60; O 81: -0.47 -3.17 1.26; Zn 57: -2.23 0.63 2.65; O 136: -2.89 -2.36 0.31; O 137: -3.41 1.18 1.18", "atoms": [{"line": "O 1s of atom 122", "is": "the most changed O within 4 Å", "neighbours_(and_how_many_O_each_metal_has)": "In at 2.04 Å (4 O), In at 2.12 Å (5 O), In at 2.15 Å (5 O)", "from_the_defect_Å": 2.58, "in_the_perfect_film": "In at 2.05 Å (5 O), In at 2.06 Å (5 O), In at 2.28 Å (6 O)", "moved_from_there_Å": 0.26, "initial-state_shift_in_r²SCAN_eV": 0.39, "of_which_the_change_from_the_perfect_film_eV": 0.62, "shift_with_the_hole_eV": {"r²SCAN": 0.25, "LAK": 0.27, "HSE06": 0.29}}, {"line": "In 3d of atom 9", "is": "the most changed metal within 4 Å", "neighbours": "O at 2.08, 2.12, 2.14, 2.15 and 2.22 Å; nearest metal Zn at 3.27 Å", "from_the_defect_Å": 2.44, "in_the_perfect_film": "O at 2.12, 2.14, 2.18, 2.20, 2.28 and 2.32 Å; nearest metal Zn at 3.31 Å", "moved_from_there_Å": 0.33, "initial-state_shift_in_r²SCAN_eV": 0.39, "of_which_the_change_from_the_perfect_film_eV": 0.55, "shift_with_the_hole_eV": {"r²SCAN": 0.34, "LAK": 0.33, "HSE06": 0.4}}], "other_atoms_within_4_Å": {"columns": "the atom (and its neighbours), its distance from the defect in Å, its initial-state shift in r²SCAN, and the change in that from the perfect film, in eV", "rows": ["O 120 (In2Zn, was In3Zn) 2.23 0.11 0.36", "In 16 (4 O, was 5 O) 2.54 0.17 0.43", "O 145 (In2GaZn) 2.73 -0.02 0.06", "O 155 (In2Zn2) 2.97 0.20 0.26", "O 77 (In4) 2.99 0.52 0.23", "O 143 (In2Zn) 3.01 0.26 0.21", "In 34 (6 O, was 5 O) 3.03 0.59 0.37", "Zn 61 (4 O) 3.05 -0.25 -0.07", "In 5 (5 O) 3.16 0.35 0.04", "Zn 64 (4 O, was 3 O) 3.31 0.04 -0.15", "O 96 (In2GaZn, was In2Ga) 3.36 0.11 0.13", "O 160 (In2Ga) 3.40 0.39 0.13", "Ga 49 (4 O) 3.42 -0.07 0.07", "O 81 (In3Zn) 3.45 -0.08 0.13", "Zn 57 (5 O, was 4 O) 3.52 -0.03 -0.03", "O 136 (In3Zn) 3.74 -0.39 -0.05", "O 137 (In2Zn2, was In3Zn) 3.79 -0.14 -0.29"]}, "initial-state_shifts_in_r²SCAN_of_the_cell's_97_O": {"mean_change_from_the_perfect_film_of_the_11_within_4_Å_eV": 0.16, "greatest_eV": {"here": 0.79, "at_the_same_sites_in_the_perfect_film": 0.72}, "number_over_+0.8_eV": {"here": 0, "at_the_same_sites_in_the_perfect_film": 0}}, "rough_addition_to_the_shifts_beside_the_defect_if_it_were_alone,_with_no_background_or_free_carriers,_as_a_point_charge_in_the_film's_calculated_static_permittivity_eV": 0.37, "mean_seconds_for_one_hole_on_16_vCPUs,_with_the_last_two_starting_from_r²SCAN's_orbitals": {"the start in PBEsol": 242, "r²SCAN": 362, "LAK": 450, "HSE06": 2476}, "run_times": ["r²SCAN ground state, with core levels and field gradients, in VASP, 2 runs (167 to 168 atoms): 629 to 1,169 s each on 16 vCPUs (AMD EPYC, Intel Xeon).", "single points with a core hole in r²SCAN, then LAK, then HSE06, in VASP, 2 runs (167 atoms): 2,844 to 4,221 s each on 16 vCPUs (AMD EPYC).", "LAK ground state, with core levels and field gradients, in VASP (167 atoms): 1,012 s on 16 vCPUs (AMD EPYC).", "HSE06 ground state, with core levels and field gradients, in VASP (167 atoms): 3,039 s on 16 vCPUs (AMD EPYC)."]}